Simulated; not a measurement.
{"formula": "ScTiGe", "space_group": "I4/mmm", "property": "Bader charges", "method": {"name": "r²SCAN, with Bader's analysis of the density", "program": "our DFT code", "known_error": "In our tests on over 100 crystals, our DFT code's and VASP's mean charges of an element differed by 0.01 e in the median, and by about 0.3 e at most, in perchlorates, where our DFT code's match a calculation with all the electrons."}, "notes": ["A Bader charge is not an oxidation state: in a salt it's usually smaller, and in an alloy it also counts how the atoms share the space.", "Our own script averages the atoms' charges, and gives any maximum of the density on a bond between two like atoms of a non-metal or metalloid to those atoms.", "Electrons between the atoms, as in an electride, count as an atom's unless the density has a maximum there.", "The remaining notes are on the crystal's structure and ground state.", "r²SCAN can give a metal moments that are too large, or that the real one lacks, and can choose the wrong order."], "caution": "The crystal's structure or ground state is in some doubt; see the notes after the results.", "values": {"mean_charges_e": {"Sc": 1.49, "Ti": 0.69, "Ge": -2.18}, "mean_basin_volumes_Å3": {"Sc": 12.3, "Ti": 14.2, "Ge": 29.5}}, "structure": {"cell": {"a": 3.91, "c": 14.681}, "sites": [["Sc", "4e", 0, 0, 0.175], ["Ti", "4c", 0, 0.5, 0], ["Ge", "4e", 0, 0, 0.3689]], "relaxed_in": "r²SCAN", "starting_structure": "a calculated one from the Alexandria database"}, "ground_state": {"method": "r²SCAN", "program": "our DFT code", "energy_above_hull_meV_per_atom": 17, "magnetic_order": "ferromagnetic"}, "notes_on_the_results": {"notes": ["The remaining notes are on the crystal's structure and ground state.", "The crystal lies 17 meV per atom above another structure of this formula, one built by analogy with a form of LuTiGe, in space group P4/nmm."]}, "run_times": {"this_property": ["Our DFT code, r²SCAN single point with Bader charges (6 atoms, 784 k-points, spin-polarised): 61 s on 4 vCPUs (AMD EPYC)."]}}